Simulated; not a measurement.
{"material": "ScPd₂Ga on Si(001)", "family": "metallic compounds on silicon and germanium", "design": {"semiconductor": "Si", "face": "(001)", "contact": "ScPd2Ga"}, "name": "ScPd₂Ga on Si(001)", "semiconductor": "Si", "semiconductor_face": "(001)", "contact": "ScPd2Ga", "contact_structure": "relaxed from COD 1523491", "contact_space_group": "Fm-3m", "spin": "none, so any magnetic order is left out", "terminating_element": null, "segregated_element": null, "method": "Periodic cells of alternating semiconductor and contact, each with two interfaces and its own orientation of the contact, which takes the strain. The learned potential PET-MAD chose each cell's endings and arrangement. Our DFT code then relaxed all but the semiconductor's middle in r²SCAN (PAW, 480 eV). A barrier joins r²SCAN's Fermi level to the bulk's HSE06 band edges through the electrostatic potential in that middle, with spin–orbit coupling in the valence edge. It and the interface energy are means of the cell's two interfaces. The interface energy is against the bulk semiconductor and the strained contact, whose strain energy is the learned potential's, at the chemical potentials given, which are in the middle of any range that is left free, and against the pure element for any added atoms. That with no reservoir has each cell at the potentials that favour it least, of those that the two crystals allow. A relaxation has settled once its forces are under 0.12 eV/Å and the next step promises under 0.03 eV, or once they are under 0.35 eV/Å and two steps have gained under 0.03 eV.", "check_against_measurements": {"summary": "This method failed its comparison with measurements on such contacts. Against published barriers of 12 compound contacts on Si and Ge, half of them sputtered nitrides and most with one reading, it was 0.30 eV off (root mean square). The difference between two contacts was 0.36 eV off, which is worse than the 0.26 eV of predicting none, and had the right sign in only 7 of 18 pairs that differ by 0.2 eV or more. Three of the nitrides, including the worst miss, had an amorphous layer at the interface, which the calculation lacks, but it fails without them too. SiGe and interface energies are unchecked. So these values are this method's, and aren't known to be a real contact's.", "properties": {}}, "notes": ["every interface is clean and at 0 K; the search lets the outer 3 to 4 Å of each crystal mix, which for a reactive metal can take up most or all of the contact, as that may be only 11 Å thick", "the search is short and can miss the lowest arrangement, and the barriers have no image lowering or band bending", "the k-mesh is shifted to leave out the zone's centre, so states at a band's very edge aren't sampled; a negative barrier means that the Fermi level lies in the band, and its size is rough", "VASP supplied the band edges' small steps from the k-mesh to the true extrema, and the spin–orbit shift"], "caution": "Some of these results are doubtful; see the notes after them.", "electron_barrier_eV": 0.36, "hole_barrier_eV": 0.76, "hse06_band_gap_eV": 1.12, "interface_energy_J_per_m2": 0.28, "interface_energy_with_no_reservoir_J_per_m2": 0.92, "values_are": "means over the cells", "cells_without_a_result": 0, "barrier_standard_error_eV": 0.07, "barrier_standard_error_is": "from the 0.14 eV by which such a contact's cells usually scatter", "chemical_potentials_against_the_elements_eV": {"Si": 0.0, "Sc": -1.2, "Pd": -0.6, "Ga": -1.2}, "cells": [{"contact_face": "(111)", "contact_strains_percent": [-0.9, -1.9], "area_angstrom2": 118.4, "formula": "Ga21Pd58Sc29Si133", "electron_barrier_eV": 0.46, "hole_barrier_eV": 0.66, "interface_energy_J_per_m2": 0.15, "rough_electron_barriers_at_the_semiconductors_upper_and_lower_faces_from_the_field_in_its_middle_eV": [0.41, 0.52], "depth_of_the_deepest_atom_whose_bonding_differs_from_the_bulks_angstrom": 5.5, "k_mesh": [4, 2, 1], "largest_force_eV_per_angstrom": 0.111, "relaxation_settled": true, "thickest_mixed_layer_angstrom": 2.3, "contact_atoms": 108, "contact_atoms_over_3.6_angstrom_from_the_semiconductors": 64, "structure_from_the_learned_potential": {"lattice_angstrom": [[-7.693, 0.0, 0.0], [-3.846, -15.386, 0.0], [-2.709, -0.748, 36.582]], "species": ["Ga", "Ga", "Ga", "Ga", "Ga", "Ga", "Ga", "Pd", "Pd", "Pd", "Pd", "Pd", "Pd", "Pd", "Sc", "Sc", "Sc", "Sc", "Sc", "Sc", "Pd", "Sc", "Pd", "Pd", "Pd", "Si", "Si", "Si", "Si", "Si", "Si", "Si", "Pd", "Pd", "Pd", "Si", "Si", "Si", "Si", "Si", "Pd", "Si", "Si", "Si", "Si", "Si", "Si", "Si", "Si", "Si", "Si", "Si", "Si", "Si", "Si", "Si", "Si", "Si", "Si", "Si", "Si", "Si", "Si", "Si", "Si", "Si", "Si", "Si", "Si", "Si", "Si", "Si", "Si", "Si", "Si", "Si", "Si", "Si", "Si", "Si", "Si", "Si", "Si", "Si", "Si", "Si", "Si", "Si", "Si", "Si", "Si", "Si", "Si", "Si", "Si", "Si", "Si", "Si", "Si", "Si", "Si", "Si", "Si", "Si", "Si", "Si", "Si", "Si", "Si", "Si", "Si", "Si", "Si", "Si", "Si", "Si", "Si", "Si", "Si", "Si", "Si", "Si", "Si", "Si", "Si", "Si", "Si", "Si", "Si", "Si", "Si", "Si", "Si", "Si", "Si", "Si", "Si", "Si", "Si", "Si", "Si", "Si", "Si", "Si", "Si", "Si", "Si", "Sc", "Si", "Si", "Pd", "Si", "Si", "Si", "Si", "Si", "Si", "Si", "Pd", "Pd", "Pd", "Si", "Si", "Si", "Si", "Si", "Si", "Pd", "Pd", "Pd", "Pd", "Sc", "Sc", "Sc", "Sc", "Sc", "Sc", "Sc", "Pd", "Pd", "Pd", "Pd", "Pd", "Pd", "Pd", "Ga", "Ga", "Ga", "Ga", "Ga", "Ga", "Ga", "Pd", "Pd", "Pd", "Pd", "Pd", "Pd", "Pd", "Sc", "Sc", "Sc", "Sc", "Sc", "Sc", "Sc", "Pd", "Pd", "Pd", "Pd", "Pd", "Pd", "Pd", "Ga", "Ga", "Ga", "Ga", "Ga", "Ga", "Ga", "Pd", "Pd", "Pd", "Pd", "Pd", "Pd", "Pd", "Sc", "Sc", "Sc", "Sc", "Sc", "Sc", "Sc", "Pd", "Pd", "Pd", "Pd", "Pd", "Pd", "Pd"], "cartesian_positions_angstrom": [[-8.981, -8.062, -15.276], [-5.072, -5.889, -15.252], [-5.165, -14.782, -15.27], [-5.127, -1.542, -15.239], [-9.086, -12.4, -15.202], [-5.096, -10.37, -15.26], [-1.237, -3.752, -15.027], [-4.207, -12.6, -14.282], [-4.054, -3.729, -14.261], [-7.833, -10.306, -14.247], [-7.585, -5.95, -14.184], [-7.574, -14.971, -14.192], [-3.696, -8.017, -14.225], [-7.549, -1.389, -14.154], [-2.766, -10.455, -13.336], [-6.892, -12.551, -13.086], [-2.306, -5.612, -13.04], [-2.287, -1.949, -12.956], [-9.973, -14.155, -12.93], [-6.994, -3.762, -12.642], [-8.951, -8.189, -12.695], [-5.902, -8.993, -12.599], [-5.083, -6.072, -12.614], [-5.136, -14.722, -12.579], [-5.145, -1.5, -12.526], [-4.374, -12.263, -11.915], [-4.246, -3.806, -11.85], [-7.279, -6.698, -11.822], [-7.359, -0.875, -11.698], [-7.386, -15.166, -11.682], [-3.458, -7.853, -11.71], [-8.236, -10.434, -11.717], [-9.838, -12.06, -10.978], [-2.06, -3.859, -10.786], [-6.111, -11.148, -10.731], [-3.895, -9.795, -10.313], [-3.851, -5.816, -10.319], [-3.836, -14.019, -10.332], [-3.882, -1.859, -10.295], [-7.691, -13.29, -10.268], [-7.689, -8.698, -10.217], [-7.717, -5.245, -10.071], [-7.758, -2.461, -10.041], [-9.56, -9.663, -8.996], [-5.73, -13.484, -8.916], [-5.828, -9.523, -8.883], [-5.732, -5.678, -8.845], [-5.761, -1.99, -8.833], [-9.6, -13.491, -8.856], [-1.959, -5.725, -8.804], [-1.991, -1.966, -8.784], [-9.625, -7.748, -7.56], [-5.743, -11.508, -7.543], [-9.609, -11.53, -7.523], [-5.785, -7.626, -7.51], [-5.78, -0.04, -7.506], [-5.794, -15.371, -7.487], [-5.69, -3.838, -7.412], [-1.958, -3.852, -7.388], [-3.863, -0.005, -6.126], [-7.676, -11.548, -6.152], [-7.716, -7.691, -6.149], [-0.01, -0.0, -6.135], [-3.833, -11.528, -6.141], [-3.843, -7.689, -6.146], [-3.833, -3.847, -6.037], [-7.667, -3.847, -6.111], [-7.693, -13.462, -4.76], [-7.693, -9.616, -4.76], [-7.693, -5.77, -4.76], [-3.846, -13.462, -4.76], [-3.846, -9.616, -4.76], [-3.846, -5.77, -4.76], [-3.846, -1.923, -4.76], [-7.693, -1.923, -4.76], [-1.923, -1.923, -3.4], [-5.77, -13.462, -3.4], [-5.77, -9.616, -3.4], [-5.77, -1.923, -3.4], [-9.616, -13.462, -3.4], [-9.616, -9.616, -3.4], [-1.923, -5.77, -3.4], [-5.77, -5.77, -3.4], [-1.923, 0.0, -2.04], [-5.77, -11.539, -2.04], [-5.77, -7.693, -2.04], [-5.77, 0.0, -2.04], [-9.616, -11.539, -2.04], [-9.616, -7.693, -2.04], [-1.923, -3.846, -2.04], [-5.77, -3.846, -2.04], [-7.693, -3.846, -0.68], [0.0, 0.0, -0.68], [-3.846, -11.539, -0.68], [-3.846, -3.846, -0.68], [-3.846, 0.0, -0.68], [-7.693, -11.539, -0.68], [-7.693, -7.693, -0.68], [-3.846, -7.693, -0.68], [-7.693, -1.923, 0.68], [-3.846, -13.462, 0.68], [-3.846, -9.616, 0.68], [-3.846, -1.923, 0.68], [-7.693, -13.462, 0.68], [-7.693, -9.616, 0.68], [-7.693, -5.77, 0.68], [-3.846, -5.77, 0.68], [-5.77, -5.77, 2.04], [-5.77, -1.923, 2.04], [-9.616, -13.462, 2.04], [-1.923, -5.77, 2.04], [-1.923, -1.923, 2.04], [-5.77, -13.462, 2.04], [-5.77, -9.616, 2.04], [-9.616, -9.616, 2.04], [-5.77, -3.846, 3.4], [-5.77, 0.0, 3.4], [-9.616, -11.539, 3.4], [-1.923, -3.846, 3.4], [-1.923, 0.0, 3.4], [-5.77, -11.539, 3.4], [-5.77, -7.693, 3.4], [-9.616, -7.693, 3.4], [-3.846, -7.693, 4.76], [-3.846, -3.846, 4.76], [-3.846, 0.0, 4.76], [-7.693, -7.693, 4.76], [-7.693, -3.846, 4.76], [0.0, 0.0, 4.76], [-3.846, -11.539, 4.76], [-7.693, -11.539, 4.76], [-3.903, -5.78, 6.08], [-3.854, -1.922, 6.103], [-7.657, -13.466, 6.098], [-7.71, -5.798, 6.06], [-7.684, -1.946, 6.208], [-3.824, -13.459, 6.189], [-3.801, -9.592, 6.151], [-7.69, -9.572, 6.123], [-1.975, -6.625, 7.103], [-5.766, -9.477, 7.458], [-5.799, -13.382, 7.529], [-9.513, -13.511, 7.511], [-9.563, -9.353, 7.545], [-1.992, -1.869, 7.526], [-5.704, -1.919, 7.567], [-5.776, -5.802, 7.468], [-8.214, -4.812, 8.556], [-5.916, -11.361, 8.845], [-9.434, -11.494, 8.722], [-3.43, -5.598, 8.898], [-5.409, -7.595, 8.914], [-5.76, -15.302, 8.897], [-9.358, -15.419, 8.958], [-5.605, -3.895, 8.861], [-2.607, -3.304, 9.322], [-9.555, -7.548, 9.319], [-3.796, -11.563, 9.777], [-7.564, -0.4, 10.081], [-6.737, -9.207, 10.13], [-3.71, -8.733, 10.305], [-3.642, -0.133, 10.474], [-8.34, -2.628, 10.596], [-4.57, -13.613, 10.715], [-7.499, -6.881, 10.423], [-7.844, -11.383, 10.508], [-4.411, -4.32, 10.879], [-6.81, -4.533, 10.95], [-3.114, -2.333, 11.46], [-10.237, -11.066, 11.727], [-6.801, -13.357, 11.624], [-1.893, -5.186, 11.474], [-9.571, -13.742, 11.258], [-5.863, -2.038, 12.016], [-5.363, -10.869, 11.949], [-5.043, -6.883, 11.821], [-8.948, -8.744, 11.945], [-1.299, -0.384, 12.383], [-8.413, -3.189, 12.94], [-4.171, -13.166, 13.113], [-3.943, -4.411, 13.272], [-4.085, -0.182, 13.025], [-7.797, -10.973, 13.086], [-7.679, -6.506, 12.974], [-3.846, -8.908, 13.211], [-2.62, -6.714, 13.998], [-6.482, -8.831, 13.973], [-6.636, -0.017, 14.069], [-6.534, -13.27, 14.147], [-10.481, -11.052, 14.242], [-6.471, -4.433, 14.024], [-2.805, -2.219, 14.169], [-5.352, -11.05, 14.876], [-9.009, -8.932, 14.791], [-5.188, -6.648, 14.584], [-1.477, 0.045, 15.134], [-9.14, -13.229, 13.985], [-1.55, -4.616, 15.078], [-5.291, -2.202, 14.884], [-3.774, -13.223, 15.892], [-7.944, -11.257, 15.799], [-3.99, -8.813, 15.863], [-7.9, -2.268, 15.646], [-4.168, 0.182, 15.768], [-7.743, -6.695, 15.727], [-4.082, -4.447, 15.989], [-6.591, -8.97, 16.738], [-2.728, -6.62, 16.865], [-6.674, -4.411, 16.816], [-6.407, -13.236, 16.894], [-10.382, -11.006, 16.996], [-2.782, -2.119, 16.8], [-6.614, -0.146, 16.869], [-5.233, -11.039, 17.695], [-9.105, -8.83, 17.581], [-5.287, -6.605, 17.736], [-1.42, -0.017, 17.849], [-9.133, -13.245, 17.895], [-1.532, -4.411, 17.762], [-5.278, -2.316, 17.797], [-3.949, -13.17, 18.737], [-7.744, -11.062, 18.534], [-4.094, -8.783, 18.561], [-7.896, -2.264, 18.404], [-4.044, -0.075, 18.475], [-7.845, -6.626, 18.38], [-3.948, -4.496, 18.892], [-6.584, -0.146, 19.638], [-6.59, -13.307, 19.614], [-10.265, -10.848, 19.657], [-6.639, -4.449, 19.569], [-2.671, -2.208, 19.623], [-6.745, -8.769, 19.589], [-2.568, -6.774, 19.634], [-5.275, -10.922, 20.386], [-9.042, -8.909, 21.31], [-5.208, -6.618, 20.626], [-1.379, 0.002, 20.885], [-9.274, -13.266, 20.655], [-1.507, -4.459, 20.8], [-5.213, -2.405, 20.763]]}, "structure_relaxed_in_r2scan": {"lattice_angstrom": [[-7.693, 0.0, 0.0], [-3.846, -15.386, 0.0], [-2.669, -0.751, 36.632]], "species": ["Ga", "Ga", "Ga", "Ga", "Ga", "Ga", "Ga", "Pd", "Pd", "Pd", "Pd", "Pd", "Pd", "Pd", "Sc", "Sc", "Sc", "Sc", "Sc", "Sc", "Pd", "Sc", "Pd", "Pd", "Pd", "Si", "Si", "Si", "Si", "Si", "Si", "Si", "Pd", "Pd", "Pd", "Si", "Si", "Si", "Si", "Si", "Pd", "Si", "Si", "Si", "Si", "Si", "Si", "Si", "Si", "Si", "Si", "Si", "Si", "Si", "Si", "Si", "Si", "Si", "Si", "Si", "Si", "Si", "Si", "Si", "Si", "Si", "Si", "Si", "Si", "Si", "Si", "Si", "Si", "Si", "Si", "Si", "Si", "Si", "Si", "Si", "Si", "Si", "Si", "Si", "Si", "Si", "Si", "Si", "Si", "Si", "Si", "Si", "Si", "Si", "Si", "Si", "Si", "Si", "Si", "Si", "Si", "Si", "Si", "Si", "Si", "Si", "Si", "Si", "Si", "Si", "Si", "Si", "Si", "Si", "Si", "Si", "Si", "Si", "Si", "Si", "Si", "Si", "Si", "Si", "Si", "Si", "Si", "Si", "Si", "Si", "Si", "Si", "Si", "Si", "Si", "Si", "Si", "Si", "Si", "Si", "Si", "Si", "Si", "Si", "Si", "Si", "Si", "Sc", "Si", "Si", "Pd", "Si", "Si", "Si", "Si", "Si", "Si", "Si", "Pd", "Pd", "Pd", "Si", "Si", "Si", "Si", "Si", "Si", "Pd", "Pd", "Pd", "Pd", "Sc", "Sc", "Sc", "Sc", "Sc", "Sc", "Sc", "Pd", "Pd", "Pd", "Pd", "Pd", "Pd", "Pd", "Ga", "Ga", "Ga", "Ga", "Ga", "Ga", "Ga", "Pd", "Pd", "Pd", "Pd", "Pd", "Pd", "Pd", "Sc", "Sc", "Sc", "Sc", "Sc", "Sc", "Sc", "Pd", "Pd", "Pd", "Pd", "Pd", "Pd", "Pd", "Ga", "Ga", "Ga", "Ga", "Ga", "Ga", "Ga", "Pd", "Pd", "Pd", "Pd", "Pd", "Pd", "Pd", "Sc", "Sc", "Sc", "Sc", "Sc", "Sc", "Sc", "Pd", "Pd", "Pd", "Pd", "Pd", "Pd", "Pd"], "cartesian_positions_angstrom": [[-8.971, -8.036, -15.311], [-5.115, -5.892, -15.272], [-5.194, -14.784, -15.282], [-5.152, -1.534, -15.228], [-9.063, -12.416, -15.219], [-5.113, -10.368, -15.3], [-1.284, -3.753, -15.088], [-4.243, -12.592, -14.26], [-4.085, -3.743, -14.23], [-7.85, -10.296, -14.235], [-7.581, -5.983, -14.161], [-7.609, -14.953, -14.197], [-3.702, -8.04, -14.218], [-7.559, -1.374, -14.122], [-2.762, -10.475, -13.392], [-6.886, -12.554, -13.12], [-2.319, -5.615, -13.125], [-2.306, -1.935, -13.026], [-9.968, -14.135, -12.916], [-7.044, -3.76, -12.693], [-8.955, -8.189, -12.695], [-5.926, -8.972, -12.626], [-5.081, -6.08, -12.623], [-5.136, -14.748, -12.6], [-5.146, -1.5, -12.521], [-4.368, -12.315, -11.895], [-4.202, -3.81, -11.791], [-7.284, -6.675, -11.796], [-7.353, -0.858, -11.663], [-7.376, -15.175, -11.687], [-3.466, -7.833, -11.717], [-8.233, -10.403, -11.704], [-9.831, -11.988, -10.939], [-1.92, -3.859, -10.878], [-6.094, -11.171, -10.734], [-3.943, -9.734, -10.304], [-3.842, -5.803, -10.328], [-3.82, -14.039, -10.31], [-3.873, -1.85, -10.303], [-7.692, -13.313, -10.284], [-7.698, -8.684, -10.226], [-7.669, -5.238, -10.033], [-7.731, -2.432, -10.004], [-9.59, -9.694, -9.052], [-5.732, -13.493, -8.92], [-5.86, -9.512, -8.89], [-5.691, -5.685, -8.815], [-5.725, -1.996, -8.809], [-9.602, -13.525, -8.855], [-1.947, -5.722, -8.812], [-1.993, -1.964, -8.781], [-9.618, -7.758, -7.587], [-5.756, -11.507, -7.555], [-9.627, -11.542, -7.542], [-5.781, -7.634, -7.489], [-5.781, -0.048, -7.486], [-5.801, -15.372, -7.481], [-5.665, -3.843, -7.393], [-1.949, -3.854, -7.388], [-3.863, -0.009, -6.116], [-7.689, -11.549, -6.162], [-7.721, -7.695, -6.148], [-0.016, -0.001, -6.129], [-3.844, -11.525, -6.148], [-3.83, -7.69, -6.15], [-3.812, -3.846, -6.025], [-7.66, -3.847, -6.111], [-7.693, -13.462, -4.76], [-7.693, -9.616, -4.76], [-7.693, -5.77, -4.76], [-3.846, -13.462, -4.76], [-3.846, -9.616, -4.76], [-3.846, -5.77, -4.76], [-3.846, -1.923, -4.76], [-7.693, -1.923, -4.76], [-1.923, -1.923, -3.4], [-5.77, -13.462, -3.4], [-5.77, -9.616, -3.4], [-5.77, -1.923, -3.4], [-9.616, -13.462, -3.4], [-9.616, -9.616, -3.4], [-1.923, -5.77, -3.4], [-5.77, -5.77, -3.4], [-1.923, 0.0, -2.04], [-5.77, -11.539, -2.04], [-5.77, -7.693, -2.04], [-5.77, 0.0, -2.04], [-9.616, -11.539, -2.04], [-9.616, -7.693, -2.04], [-1.923, -3.846, -2.04], [-5.77, -3.846, -2.04], [-7.693, -3.846, -0.68], [0.0, 0.0, -0.68], [-3.846, -11.539, -0.68], [-3.846, -3.846, -0.68], [-3.846, 0.0, -0.68], [-7.693, -11.539, -0.68], [-7.693, -7.693, -0.68], [-3.846, -7.693, -0.68], [-7.693, -1.923, 0.68], [-3.846, -13.462, 0.68], [-3.846, -9.616, 0.68], [-3.846, -1.923, 0.68], [-7.693, -13.462, 0.68], [-7.693, -9.616, 0.68], [-7.693, -5.77, 0.68], [-3.846, -5.77, 0.68], [-5.77, -5.77, 2.04], [-5.77, -1.923, 2.04], [-9.616, -13.462, 2.04], [-1.923, -5.77, 2.04], [-1.923, -1.923, 2.04], [-5.77, -13.462, 2.04], [-5.77, -9.616, 2.04], [-9.616, -9.616, 2.04], [-5.77, -3.846, 3.4], [-5.77, 0.0, 3.4], [-9.616, -11.539, 3.4], [-1.923, -3.846, 3.4], [-1.923, 0.0, 3.4], [-5.77, -11.539, 3.4], [-5.77, -7.693, 3.4], [-9.616, -7.693, 3.4], [-3.846, -7.693, 4.76], [-3.846, -3.846, 4.76], [-3.846, 0.0, 4.76], [-7.693, -7.693, 4.76], [-7.693, -3.846, 4.76], [0.0, 0.0, 4.76], [-3.846, -11.539, 4.76], [-7.693, -11.539, 4.76], [-3.914, -5.781, 6.074], [-3.863, -1.92, 6.109], [-7.656, -13.465, 6.099], [-7.708, -5.8, 6.057], [-7.698, -1.945, 6.21], [-3.825, -13.461, 6.194], [-3.799, -9.596, 6.132], [-7.684, -9.578, 6.106], [-1.972, -6.696, 7.094], [-5.757, -9.489, 7.434], [-5.806, -13.388, 7.537], [-9.508, -13.495, 7.517], [-9.559, -9.31, 7.508], [-2.008, -1.873, 7.547], [-5.719, -1.905, 7.577], [-5.77, -5.812, 7.498], [-8.234, -4.918, 8.58], [-5.932, -11.36, 8.828], [-9.416, -11.455, 8.714], [-3.457, -5.719, 8.981], [-5.463, -7.638, 8.925], [-5.804, -15.307, 8.913], [-9.356, -15.392, 8.97], [-5.636, -3.88, 8.871], [-2.609, -3.372, 9.337], [-9.501, -7.577, 9.345], [-3.793, -11.567, 9.758], [-7.578, -0.388, 10.054], [-6.69, -9.13, 10.367], [-3.71, -8.684, 10.331], [-3.656, -0.103, 10.483], [-8.342, -2.608, 10.577], [-4.592, -13.596, 10.69], [-7.539, -6.83, 10.466], [-7.8, -11.354, 10.483], [-4.412, -4.324, 10.863], [-6.794, -4.485, 10.96], [-3.126, -2.336, 11.451], [-10.212, -11.038, 11.689], [-6.812, -13.34, 11.633], [-1.894, -5.178, 11.5], [-9.571, -13.729, 11.233], [-5.88, -2.004, 11.994], [-5.304, -10.88, 11.973], [-5.043, -6.886, 11.827], [-8.994, -8.694, 12.0], [-1.32, -0.375, 12.369], [-8.393, -3.158, 12.926], [-4.165, -13.169, 13.092], [-3.96, -4.42, 13.252], [-4.105, -0.177, 12.987], [-7.768, -10.941, 13.041], [-7.687, -6.452, 12.98], [-3.829, -8.895, 13.216], [-2.636, -6.706, 14.021], [-6.501, -8.846, 13.99], [-6.648, -0.009, 14.076], [-6.532, -13.259, 14.161], [-10.472, -11.068, 14.226], [-6.478, -4.42, 14.046], [-2.792, -2.214, 14.182], [-5.336, -11.051, 14.863], [-9.025, -8.953, 14.817], [-5.232, -6.654, 14.541], [-1.474, 0.036, 15.129], [-9.135, -13.222, 13.964], [-1.55, -4.615, 15.02], [-5.292, -2.209, 14.806], [-3.79, -13.207, 15.892], [-7.94, -11.266, 15.788], [-3.984, -8.809, 15.877], [-7.896, -2.27, 15.656], [-4.15, 0.182, 15.77], [-7.75, -6.693, 15.73], [-4.055, -4.44, 15.973], [-6.582, -8.975, 16.752], [-2.704, -6.62, 16.888], [-6.577, -4.42, 16.857], [-6.391, -13.224, 16.919], [-10.368, -10.996, 17.007], [-2.797, -2.134, 16.844], [-6.599, -0.123, 16.851], [-5.222, -11.024, 17.722], [-9.093, -8.837, 17.597], [-5.268, -6.614, 17.763], [-1.416, -0.011, 17.849], [-9.122, -13.245, 17.908], [-1.52, -4.411, 17.754], [-5.273, -2.279, 17.822], [-3.91, -13.152, 18.744], [-7.748, -11.085, 18.539], [-4.071, -8.762, 18.581], [-7.884, -2.264, 18.345], [-4.038, -0.057, 18.482], [-7.824, -6.641, 18.36], [-4.007, -4.443, 18.823], [-6.605, -0.157, 19.65], [-6.54, -13.31, 19.651], [-10.249, -10.846, 19.689], [-6.696, -4.437, 19.603], [-2.632, -2.21, 19.672], [-6.729, -8.778, 19.603], [-2.559, -6.726, 19.666], [-5.262, -10.886, 20.443], [-9.009, -8.916, 21.313], [-5.251, -6.625, 20.642], [-1.378, -0.002, 21.0], [-9.211, -13.293, 20.67], [-1.499, -4.442, 20.992], [-5.236, -2.393, 20.804]]}}, {"contact_face": "(111)", "contact_strains_percent": [3.9, -4.4], "area_angstrom2": 103.6, "formula": "Ga18Pd50Sc25Si119", "electron_barrier_eV": 0.39, "hole_barrier_eV": 0.73, "interface_energy_J_per_m2": 0.19, "rough_electron_barriers_at_the_semiconductors_upper_and_lower_faces_from_the_field_in_its_middle_eV": [0.5, 0.29], "depth_of_the_deepest_atom_whose_bonding_differs_from_the_bulks_angstrom": 4.1, "k_mesh": [4, 2, 1], "largest_force_eV_per_angstrom": 0.063, "relaxation_settled": true, "thickest_mixed_layer_angstrom": 2.0, "contact_atoms": 93, "contact_atoms_over_3.6_angstrom_from_the_semiconductors": 53, "structure_from_the_learned_potential": {"lattice_angstrom": [[3.846, 7.693, 0.0], [-11.539, 3.846, 0.0], [1.934, -0.916, 36.749]], "species": ["Ga", "Ga", "Ga", "Ga", "Ga", "Ga", "Pd", "Pd", "Pd", "Pd", "Pd", "Pd", "Sc", "Sc", "Sc", "Sc", "Sc", "Pd", "Sc", "Pd", "Pd", "Pd", "Si", "Si", "Si", "Si", "Si", "Si", "Pd", "Si", "Pd", "Sc", "Si", "Si", "Pd", "Si", "Si", "Si", "Si", "Si", "Si", "Si", "Si", "Si", "Si", "Si", "Si", "Si", "Si", "Si", "Si", "Si", "Si", "Si", "Si", "Si", "Si", "Si", "Si", "Si", "Si", "Si", "Si", "Si", "Si", "Si", "Si", "Si", "Si", "Si", "Si", "Si", "Si", "Si", "Si", "Si", "Si", "Si", "Si", "Si", "Si", "Si", "Si", "Si", "Si", "Si", "Si", "Si", "Si", "Si", "Si", "Si", "Si", "Si", "Si", "Si", "Si", "Si", "Si", "Si", "Si", "Si", "Si", "Si", "Si", "Si", "Si", "Si", "Si", "Si", "Si", "Si", "Si", "Si", "Si", "Si", "Si", "Si", "Si", "Si", "Si", "Si", "Si", "Si", "Si", "Si", "Si", "Si", "Si", "Si", "Si", "Si", "Si", "Si", "Si", "Si", "Si", "Si", "Pd", "Pd", "Si", "Pd", "Si", "Si", "Si", "Si", "Si", "Si", "Pd", "Pd", "Sc", "Pd", "Pd", "Sc", "Sc", "Sc", "Sc", "Sc", "Pd", "Pd", "Pd", "Pd", "Pd", "Pd", "Ga", "Ga", "Ga", "Ga", "Ga", "Ga", "Pd", "Pd", "Pd", "Pd", "Pd", "Pd", "Sc", "Sc", "Sc", "Sc", "Sc", "Sc", "Pd", "Pd", "Pd", "Pd", "Pd", "Pd", "Ga", "Ga", "Ga", "Ga", "Ga", "Ga", "Pd", "Pd", "Pd", "Pd", "Pd", "Pd", "Sc", "Sc", "Sc", "Sc", "Sc", "Sc", "Pd", "Pd", "Pd", "Pd", "Pd", "Pd"], "cartesian_positions_angstrom": [[-7.374, 6.953, -14.34], [-0.37, 3.064, -14.189], [-3.018, 7.004, -14.167], [-5.459, 10.768, -14.192], [1.59, 6.872, -14.072], [-4.814, 3.091, -14.05], [-7.544, 9.475, -13.496], [-9.538, 5.609, -13.498], [-3.228, 9.613, -13.26], [-0.682, 5.762, -13.19], [-4.242, 5.314, -12.807], [-3.191, 1.33, -12.832], [1.355, 4.25, -12.299], [-0.451, 0.799, -12.362], [-7.03, 4.645, -12.326], [-5.204, 7.937, -12.171], [-2.185, 3.715, -11.818], [-7.749, 7.277, -11.792], [-1.711, 7.651, -11.574], [-5.735, 10.782, -11.416], [-5.059, 2.996, -11.34], [1.249, 6.918, -11.102], [-8.057, 9.731, -11.198], [-9.571, 5.483, -11.055], [-3.52, 9.893, -10.82], [-4.049, 5.568, -10.468], [-3.465, 1.43, -10.366], [-0.284, 5.255, -10.324], [0.063, 2.779, -10.138], [-7.604, 6.146, -9.752], [-3.644, 7.89, -9.509], [-11.487, 3.887, -9.236], [-5.425, 9.712, -9.12], [-1.721, 9.554, -9.067], [-7.548, 8.598, -9.179], [-2.123, 5.709, -8.96], [1.769, 5.833, -8.964], [-1.839, 2.053, -8.864], [-5.625, 5.585, -8.768], [-9.608, 5.856, -8.617], [-5.734, 7.647, -7.584], [-1.946, 7.662, -7.563], [-5.706, 3.664, -7.494], [1.88, 7.753, -7.487], [-2.0, 3.884, -7.451], [1.881, 3.988, -7.441], [-9.477, 3.791, -7.456], [0.027, -0.028, -6.149], [-0.057, 3.876, -6.112], [-7.6, 3.827, -6.1], [-7.677, 7.717, -6.142], [-0.033, 7.694, -6.14], [-3.865, 3.832, -6.079], [-3.836, 7.713, -6.138], [0.0, 1.923, -4.76], [0.0, 5.77, -4.76], [-7.693, 5.77, -4.76], [-7.693, 9.616, -4.76], [-3.846, 1.923, -4.76], [-3.846, 5.77, -4.76], [-3.846, 9.616, -4.76], [-5.77, 9.616, -3.4], [-9.616, 5.77, -3.4], [-5.77, 1.923, -3.4], [-5.77, 5.77, -3.4], [1.923, 5.77, -3.4], [-1.923, 1.923, -3.4], [-1.923, 5.77, -3.4], [-9.616, 3.846, -2.04], [-9.616, 7.693, -2.04], [-5.77, 3.846, -2.04], [-5.77, 7.693, -2.04], [1.923, 7.693, -2.04], [-1.923, 3.846, -2.04], [-1.923, 7.693, -2.04], [-3.846, 7.693, -0.68], [-7.693, 3.846, -0.68], [0.0, 7.693, -0.68], [-3.846, 3.846, -0.68], [-7.693, 7.693, -0.68], [0.0, 0.0, -0.68], [0.0, 3.846, -0.68], [-3.846, 9.616, 0.68], [-7.693, 5.77, 0.68], [-3.846, 1.923, 0.68], [-3.846, 5.77, 0.68], [-7.693, 9.616, 0.68], [0.0, 1.923, 0.68], [0.0, 5.77, 0.68], [-1.923, 5.77, 2.04], [-5.77, 1.923, 2.04], [1.923, 5.77, 2.04], [-1.923, 1.923, 2.04], [-5.77, 5.77, 2.04], [-5.77, 9.616, 2.04], [-9.616, 5.77, 2.04], [-1.923, 7.693, 3.4], [-5.77, 3.846, 3.4], [1.923, 7.693, 3.4], [-1.923, 3.846, 3.4], [-5.77, 7.693, 3.4], [-9.616, 3.846, 3.4], [-9.616, 7.693, 3.4], [0.0, 3.846, 4.76], [0.0, 7.693, 4.76], [-7.693, 7.693, 4.76], [0.0, 0.0, 4.76], [-3.846, 3.846, 4.76], [-3.846, 7.693, 4.76], [-7.693, 3.846, 4.76], [-0.015, 5.769, 6.086], [-3.842, 1.914, 6.141], [-7.694, 9.616, 6.089], [-0.008, 1.924, 6.157], [-3.868, 5.784, 6.124], [-3.817, 9.612, 6.13], [-7.686, 5.764, 6.145], [-5.774, 9.613, 7.428], [-1.924, 5.817, 7.44], [-9.611, 5.746, 7.514], [1.91, 5.736, 7.418], [-1.944, 1.961, 7.541], [-5.764, 5.788, 7.532], [-5.739, 1.9, 7.542], [-9.614, 3.788, 8.826], [1.876, 7.63, 8.809], [-1.944, 3.961, 8.832], [-9.578, 7.699, 8.859], [-5.831, 7.757, 8.848], [-5.717, 3.842, 8.91], [-1.922, 7.649, 8.945], [-7.696, 3.726, 10.169], [-0.005, 3.945, 10.158], [-7.647, 11.374, 10.216], [-3.94, 7.703, 10.228], [-7.686, 7.778, 10.329], [-3.749, 4.102, 10.367], [0.031, 7.531, 10.399], [2.048, 5.915, 10.597], [-4.921, 1.938, 10.668], [-0.682, 1.903, 10.992], [-7.128, 5.671, 11.342], [-3.365, 9.626, 11.528], [-2.862, 2.185, 11.813], [-4.645, 6.036, 11.754], [-0.208, 5.583, 11.894], [-7.381, 9.556, 12.0], [-9.367, 6.139, 12.12], [-11.132, 4.423, 12.649], [-2.563, 4.75, 12.576], [-2.179, 7.496, 12.821], [-5.099, 8.556, 12.795], [1.935, 4.577, 12.998], [-5.251, 3.636, 13.019], [1.681, 7.422, 13.321], [-8.712, 3.563, 13.193], [-0.42, 3.151, 13.479], [-7.131, 7.02, 13.578], [-3.074, 2.38, 14.154], [-4.52, 6.115, 14.221], [-0.4, 5.857, 14.39], [-7.416, 9.835, 14.408], [-3.006, 9.636, 14.415], [-9.491, 5.949, 14.586], [-0.082, 0.774, 15.357], [-2.574, 4.634, 15.318], [-7.033, 4.686, 15.27], [-0.669, 8.43, 15.316], [1.886, 4.679, 15.471], [-5.226, 8.488, 15.355], [-2.688, 7.157, 16.046], [-4.835, 3.457, 16.041], [-9.168, 3.344, 16.055], [1.604, 7.238, 16.147], [-7.448, 7.287, 16.329], [-0.211, 3.305, 16.232], [-3.093, 9.695, 17.071], [-5.007, 6.016, 16.98], [-9.571, 5.818, 17.271], [-2.518, 2.16, 17.034], [-7.639, 9.919, 17.153], [-0.568, 5.867, 17.17], [-2.845, 4.711, 18.165], [-0.8, 8.441, 18.026], [-5.408, 8.553, 17.992], [1.749, 4.623, 18.102], [-7.147, 4.587, 17.894], [-0.361, 0.888, 18.251], [-3.064, 7.28, 18.901], [-4.949, 3.354, 18.874], [-9.482, 3.417, 18.911], [1.378, 7.227, 19.03], [-7.574, 7.23, 18.961], [-0.552, 3.474, 19.033], [-3.375, 9.87, 19.77], [-5.169, 5.904, 19.739], [-9.946, 6.052, 19.984], [-2.639, 2.126, 19.824], [-7.819, 9.842, 19.867], [-0.912, 6.061, 19.938], [-7.538, 4.794, 20.594], [-5.546, 8.514, 20.638], [1.432, 4.829, 20.828], [-3.03, 4.633, 20.97], [-0.537, 0.783, 21.059], [-1.065, 8.66, 20.754], [-3.277, 7.345, 21.684], [-5.359, 3.493, 21.684], [-9.667, 3.373, 21.643], [0.979, 7.313, 21.866], [-7.856, 7.357, 21.66], [-0.669, 3.425, 21.835]]}, "structure_relaxed_in_r2scan": {"lattice_angstrom": [[3.846, 7.693, 0.0], [-11.539, 3.846, 0.0], [1.983, -0.924, 36.785]], "species": ["Ga", "Ga", "Ga", "Ga", "Ga", "Ga", "Pd", "Pd", "Pd", "Pd", "Pd", "Pd", "Sc", "Sc", "Sc", "Sc", "Sc", "Pd", "Sc", "Pd", "Pd", "Pd", "Si", "Si", "Si", "Si", "Si", "Si", "Pd", "Si", "Pd", "Sc", "Si", "Si", "Pd", "Si", "Si", "Si", "Si", "Si", "Si", "Si", "Si", "Si", "Si", "Si", "Si", "Si", "Si", "Si", "Si", "Si", "Si", "Si", "Si", "Si", "Si", "Si", "Si", "Si", "Si", "Si", "Si", "Si", "Si", "Si", "Si", "Si", "Si", "Si", "Si", "Si", "Si", "Si", "Si", "Si", "Si", "Si", "Si", "Si", "Si", "Si", "Si", "Si", "Si", "Si", "Si", "Si", "Si", "Si", "Si", "Si", "Si", "Si", "Si", "Si", "Si", "Si", "Si", "Si", "Si", "Si", "Si", "Si", "Si", "Si", "Si", "Si", "Si", "Si", "Si", "Si", "Si", "Si", "Si", "Si", "Si", "Si", "Si", "Si", "Si", "Si", "Si", "Si", "Si", "Si", "Si", "Si", "Si", "Si", "Si", "Si", "Si", "Si", "Si", "Si", "Si", "Si", "Pd", "Pd", "Si", "Pd", "Si", "Si", "Si", "Si", "Si", "Si", "Pd", "Pd", "Sc", "Pd", "Pd", "Sc", "Sc", "Sc", "Sc", "Sc", "Pd", "Pd", "Pd", "Pd", "Pd", "Pd", "Ga", "Ga", "Ga", "Ga", "Ga", "Ga", "Pd", "Pd", "Pd", "Pd", "Pd", "Pd", "Sc", "Sc", "Sc", "Sc", "Sc", "Sc", "Pd", "Pd", "Pd", "Pd", "Pd", "Pd", "Ga", "Ga", "Ga", "Ga", "Ga", "Ga", "Pd", "Pd", "Pd", "Pd", "Pd", "Pd", "Sc", "Sc", "Sc", "Sc", "Sc", "Sc", "Pd", "Pd", "Pd", "Pd", "Pd", "Pd"], "cartesian_positions_angstrom": [[-7.349, 6.932, -14.367], [-0.415, 3.084, -14.166], [-3.036, 7.04, -14.187], [-5.469, 10.786, -14.163], [1.599, 6.875, -14.122], [-4.801, 3.125, -14.048], [-7.568, 9.51, -13.503], [-9.543, 5.624, -13.532], [-3.159, 9.625, -13.256], [-0.7, 5.814, -13.161], [-4.209, 5.344, -12.777], [-3.248, 1.309, -12.803], [1.297, 4.228, -12.289], [-0.468, 0.814, -12.37], [-7.046, 4.627, -12.401], [-5.188, 7.925, -12.196], [-2.176, 3.696, -11.852], [-7.76, 7.282, -11.864], [-1.719, 7.65, -11.571], [-5.765, 10.677, -11.321], [-5.069, 3.047, -11.286], [1.212, 6.893, -11.1], [-8.102, 9.743, -11.222], [-9.578, 5.407, -11.101], [-3.522, 9.885, -10.817], [-4.057, 5.538, -10.446], [-3.497, 1.422, -10.346], [-0.267, 5.191, -10.26], [0.073, 2.742, -10.144], [-7.601, 6.112, -9.847], [-3.654, 7.873, -9.507], [-11.471, 3.884, -9.248], [-5.449, 9.694, -9.067], [-1.746, 9.579, -9.069], [-7.57, 8.563, -9.253], [-2.132, 5.679, -8.967], [1.786, 5.829, -8.955], [-1.839, 2.038, -8.876], [-5.648, 5.619, -8.754], [-9.576, 5.877, -8.653], [-5.736, 7.677, -7.557], [-1.95, 7.666, -7.58], [-5.717, 3.681, -7.492], [1.882, 7.752, -7.489], [-2.003, 3.865, -7.449], [1.876, 3.982, -7.435], [-9.475, 3.809, -7.454], [0.024, -0.02, -6.143], [-0.059, 3.873, -6.109], [-7.601, 3.829, -6.094], [-7.686, 7.713, -6.139], [-0.039, 7.69, -6.149], [-3.869, 3.834, -6.077], [-3.833, 7.708, -6.128], [0.0, 1.923, -4.76], [0.0, 5.77, -4.76], [-7.693, 5.77, -4.76], [-7.693, 9.616, -4.76], [-3.846, 1.923, -4.76], [-3.846, 5.77, -4.76], [-3.846, 9.616, -4.76], [-5.77, 9.616, -3.4], [-9.616, 5.77, -3.4], [-5.77, 1.923, -3.4], [-5.77, 5.77, -3.4], [1.923, 5.77, -3.4], [-1.923, 1.923, -3.4], [-1.923, 5.77, -3.4], [-9.616, 3.846, -2.04], [-9.616, 7.693, -2.04], [-5.77, 3.846, -2.04], [-5.77, 7.693, -2.04], [1.923, 7.693, -2.04], [-1.923, 3.846, -2.04], [-1.923, 7.693, -2.04], [-3.846, 7.693, -0.68], [-7.693, 3.846, -0.68], [0.0, 7.693, -0.68], [-3.846, 3.846, -0.68], [-7.693, 7.693, -0.68], [0.0, 0.0, -0.68], [0.0, 3.846, -0.68], [-3.846, 9.616, 0.68], [-7.693, 5.77, 0.68], [-3.846, 1.923, 0.68], [-3.846, 5.77, 0.68], [-7.693, 9.616, 0.68], [0.0, 1.923, 0.68], [0.0, 5.77, 0.68], [-1.923, 5.77, 2.04], [-5.77, 1.923, 2.04], [1.923, 5.77, 2.04], [-1.923, 1.923, 2.04], [-5.77, 5.77, 2.04], [-5.77, 9.616, 2.04], [-9.616, 5.77, 2.04], [-1.923, 7.693, 3.4], [-5.77, 3.846, 3.4], [1.923, 7.693, 3.4], [-1.923, 3.846, 3.4], [-5.77, 7.693, 3.4], [-9.616, 3.846, 3.4], [-9.616, 7.693, 3.4], [0.0, 3.846, 4.76], [0.0, 7.693, 4.76], [-7.693, 7.693, 4.76], [0.0, 0.0, 4.76], [-3.846, 3.846, 4.76], [-3.846, 7.693, 4.76], [-7.693, 3.846, 4.76], [-0.012, 5.767, 6.071], [-3.859, 1.913, 6.146], [-7.701, 9.618, 6.086], [-0.007, 1.927, 6.162], [-3.864, 5.79, 6.115], [-3.82, 9.611, 6.132], [-7.684, 5.769, 6.139], [-5.778, 9.613, 7.421], [-1.916, 5.82, 7.421], [-9.6, 5.766, 7.52], [1.898, 5.736, 7.403], [-1.956, 1.95, 7.535], [-5.759, 5.802, 7.516], [-5.756, 1.917, 7.562], [-9.615, 3.793, 8.814], [1.877, 7.616, 8.794], [-1.976, 3.956, 8.8], [-9.563, 7.724, 8.859], [-5.835, 7.761, 8.847], [-5.734, 3.888, 8.915], [-1.921, 7.632, 8.954], [-7.714, 3.713, 10.18], [-0.029, 3.965, 10.088], [-7.653, 11.428, 10.178], [-3.934, 7.678, 10.222], [-7.667, 7.801, 10.354], [-3.752, 4.116, 10.362], [0.072, 7.564, 10.43], [2.106, 5.966, 10.659], [-4.948, 1.972, 10.577], [-0.667, 1.94, 10.973], [-7.191, 5.668, 11.337], [-3.361, 9.612, 11.512], [-2.885, 2.199, 11.755], [-4.689, 6.015, 11.706], [-0.191, 5.533, 11.867], [-7.34, 9.599, 11.997], [-9.397, 6.17, 12.138], [-11.11, 4.459, 12.631], [-2.566, 4.719, 12.573], [-2.131, 7.488, 12.674], [-5.168, 8.622, 12.762], [1.898, 4.565, 13.036], [-5.281, 3.679, 13.074], [1.666, 7.458, 13.098], [-8.714, 3.553, 13.229], [-0.486, 3.133, 13.554], [-7.084, 6.976, 13.611], [-3.105, 2.312, 14.115], [-4.367, 6.281, 14.124], [-0.491, 5.85, 14.327], [-7.479, 9.851, 14.389], [-2.995, 9.522, 14.332], [-9.503, 5.99, 14.591], [-0.042, 0.784, 15.344], [-2.611, 4.589, 15.328], [-7.038, 4.624, 15.276], [-0.719, 8.392, 15.308], [1.856, 4.658, 15.525], [-5.304, 8.542, 15.356], [-2.68, 7.105, 16.136], [-4.863, 3.344, 16.047], [-9.228, 3.394, 16.027], [1.621, 7.255, 15.726], [-7.452, 7.252, 16.35], [-0.254, 3.31, 16.305], [-3.154, 9.674, 17.034], [-4.992, 5.965, 16.944], [-9.596, 5.855, 17.312], [-2.523, 2.055, 17.033], [-7.699, 9.917, 17.144], [-0.474, 5.918, 17.132], [-2.766, 4.671, 18.135], [-0.875, 8.466, 18.09], [-5.461, 8.502, 18.012], [1.752, 4.618, 18.204], [-7.17, 4.561, 17.87], [-0.338, 0.884, 18.315], [-3.052, 7.21, 18.915], [-4.942, 3.362, 18.842], [-9.438, 3.369, 18.876], [1.393, 7.252, 19.088], [-7.57, 7.212, 19.001], [-0.517, 3.442, 19.08], [-3.33, 9.797, 19.727], [-5.168, 5.865, 19.749], [-9.868, 5.989, 20.055], [-2.661, 2.143, 19.841], [-7.766, 9.873, 19.861], [-0.77, 5.989, 19.915], [-7.485, 4.72, 20.593], [-5.511, 8.517, 20.667], [1.516, 4.785, 20.895], [-2.986, 4.664, 20.971], [-0.527, 0.817, 21.102], [-1.043, 8.599, 20.782], [-3.26, 7.378, 21.785], [-5.305, 3.446, 21.657], [-9.625, 3.381, 21.649], [1.038, 7.309, 21.897], [-7.776, 7.309, 21.707], [-0.634, 3.47, 21.872]]}}, {"contact_face": "(111)", "contact_strains_percent": [3.0, -0.9], "area_angstrom2": 88.8, "formula": "Ga15Pd42Sc21Si96", "electron_barrier_eV": 0.4, "hole_barrier_eV": 0.72, "interface_energy_J_per_m2": 0.27, "rough_electron_barriers_at_the_semiconductors_upper_and_lower_faces_from_the_field_in_its_middle_eV": [0.54, 0.25], "depth_of_the_deepest_atom_whose_bonding_differs_from_the_bulks_angstrom": 5.4, "k_mesh": [4, 2, 1], "largest_force_eV_per_angstrom": 0.077, "relaxation_settled": true, "thickest_mixed_layer_angstrom": 2.1, "contact_atoms": 78, "contact_atoms_over_3.6_angstrom_from_the_semiconductors": 44, "structure_from_the_learned_potential": {"lattice_angstrom": [[-7.693, 0.0, 0.0], [-3.846, -11.539, 0.0], [0.852, 1.739, 35.0]], "species": ["Ga", "Ga", "Ga", "Ga", "Ga", "Pd", "Pd", "Pd", "Pd", "Pd", "Sc", "Sc", "Sc", "Sc", "Sc", "Si", "Pd", "Pd", "Pd", "Pd", "Si", "Si", "Si", "Si", "Sc", "Pd", "Si", "Pd", "Si", "Si", "Si", "Si", "Si", "Si", "Si", "Si", "Si", "Si", "Si", "Si", "Si", "Si", "Si", "Si", "Si", "Si", "Si", "Si", "Si", "Si", "Si", "Si", "Si", "Si", "Si", "Si", "Si", "Si", "Si", "Si", "Si", "Si", "Si", "Si", "Si", "Si", "Si", "Si", "Si", "Si", "Si", "Si", "Si", "Si", "Si", "Si", "Si", "Si", "Si", "Si", "Si", "Si", "Si", "Si", "Si", "Si", "Si", "Si", "Si", "Si", "Si", "Si", "Si", "Si", "Si", "Si", "Si", "Si", "Si", "Si", "Si", "Si", "Si", "Si", "Si", "Si", "Pd", "Si", "Si", "Si", "Si", "Si", "Si", "Si", "Pd", "Si", "Si", "Si", "Si", "Si", "Pd", "Pd", "Pd", "Pd", "Sc", "Sc", "Sc", "Sc", "Sc", "Pd", "Pd", "Pd", "Pd", "Pd", "Ga", "Ga", "Ga", "Ga", "Ga", "Pd", "Pd", "Pd", "Pd", "Pd", "Sc", "Sc", "Sc", "Sc", "Sc", "Pd", "Pd", "Pd", "Pd", "Pd", "Ga", "Ga", "Ga", "Ga", "Ga", "Pd", "Pd", "Pd", "Pd", "Pd", "Sc", "Sc", "Sc", "Sc", "Sc", "Pd", "Pd", "Pd", "Pd", "Pd"], "cartesian_positions_angstrom": [[-1.238, -0.503, -14.024], [-9.149, -5.193, -13.827], [-5.143, -2.656, -13.976], [-8.898, -9.8, -13.874], [-5.564, -7.244, -13.841], [-3.794, -10.094, -13.063], [-7.526, -2.568, -13.016], [-4.169, -4.982, -13.117], [-3.398, -1.064, -12.722], [-7.869, -7.387, -12.615], [-2.992, -7.572, -12.607], [-6.487, -9.858, -12.079], [-6.68, -4.984, -11.869], [-5.995, -0.47, -12.008], [-2.151, -3.309, -11.613], [-9.191, -5.926, -11.086], [-9.24, -9.496, -11.311], [-5.381, -7.311, -11.185], [-1.004, -0.573, -11.238], [-4.888, -2.954, -11.229], [-4.007, -9.781, -10.628], [-3.972, -5.307, -10.585], [-7.374, -2.444, -10.412], [-3.526, -1.153, -10.248], [-7.74, -7.694, -9.515], [-7.976, -4.648, -9.453], [-7.738, -10.447, -9.691], [-2.962, -7.628, -9.852], [-5.795, -5.744, -8.994], [-1.651, -1.796, -8.952], [-5.579, -1.984, -8.945], [-5.664, -9.621, -8.916], [-2.318, -5.624, -8.689], [-9.821, -9.738, -8.829], [-5.762, -7.654, -7.538], [-1.882, -3.669, -7.469], [-5.698, -3.876, -7.535], [-5.797, -0.108, -7.486], [-5.683, -11.498, -7.477], [-9.738, -7.708, -7.438], [-7.71, -7.689, -6.16], [-7.633, -3.837, -6.141], [-3.917, -7.701, -6.078], [-3.818, -3.831, -6.113], [-3.826, -0.005, -6.162], [0.025, -0.011, -6.084], [-7.693, -5.77, -4.76], [-7.693, -1.923, -4.76], [-3.846, -5.77, -4.76], [-3.846, -1.923, -4.76], [-7.693, -9.616, -4.76], [-3.846, -9.616, -4.76], [-5.77, -9.616, -3.4], [-5.77, -5.77, -3.4], [-9.616, -9.616, -3.4], [-1.923, -5.77, -3.4], [-1.923, -1.923, -3.4], [-5.77, -1.923, -3.4], [-5.77, -7.693, -2.04], [-5.77, -3.846, -2.04], [-9.616, -7.693, -2.04], [-1.923, -3.846, -2.04], [-1.923, 0.0, -2.04], [-5.77, 0.0, -2.04], [0.0, 0.0, -0.68], [-3.846, -7.693, -0.68], [-3.846, 0.0, -0.68], [-7.693, -7.693, -0.68], [-7.693, -3.846, -0.68], [-3.846, -3.846, -0.68], [-3.846, -9.616, 0.68], [-3.846, -5.77, 0.68], [-7.693, -9.616, 0.68], [-7.693, -5.77, 0.68], [-7.693, -1.923, 0.68], [-3.846, -1.923, 0.68], [-5.77, -1.923, 2.04], [-9.616, -9.616, 2.04], [-1.923, -1.923, 2.04], [-5.77, -9.616, 2.04], [-5.77, -5.77, 2.04], [-1.923, -5.77, 2.04], [-5.77, 0.0, 3.4], [-9.616, -7.693, 3.4], [-1.923, 0.0, 3.4], [-5.77, -7.693, 3.4], [-5.77, -3.846, 3.4], [-1.923, -3.846, 3.4], [-3.846, -3.846, 4.76], [-3.846, 0.0, 4.76], [-7.693, -3.846, 4.76], [0.0, 0.0, 4.76], [-3.846, -7.693, 4.76], [-7.693, -7.693, 4.76], [-3.868, -1.92, 6.142], [-7.804, -9.629, 6.086], [-7.778, -1.916, 6.105], [-3.919, -9.623, 6.167], [-3.732, -5.762, 6.179], [-7.476, -5.774, 6.037], [-9.286, -5.716, 7.414], [-5.856, -1.913, 7.412], [-5.946, -9.607, 7.46], [-5.704, -5.747, 7.598], [-9.668, -9.672, 7.546], [-1.972, -1.895, 7.573], [-3.423, -5.856, 8.889], [-9.381, -7.71, 8.847], [-5.774, -3.744, 8.868], [-9.201, -3.812, 8.904], [-6.098, -11.47, 8.899], [-5.991, -0.104, 8.892], [-5.974, -7.728, 8.907], [-3.904, -8.496, 9.641], [-3.629, -3.214, 9.855], [-4.424, -5.344, 10.911], [-4.28, -10.77, 10.225], [-4.231, -0.739, 10.32], [-7.735, -7.788, 10.599], [-7.456, -3.393, 10.464], [-6.71, -5.543, 11.572], [-6.9, -10.159, 11.085], [-10.368, -7.331, 11.278], [-6.766, -0.982, 11.156], [-1.869, -1.446, 11.549], [-9.443, -4.898, 11.798], [-5.116, -3.002, 12.085], [-5.331, -7.995, 12.027], [-9.563, -9.901, 11.845], [-4.578, -10.705, 12.662], [-8.103, -7.498, 13.06], [-4.187, -5.53, 13.26], [-4.254, -0.486, 12.857], [-7.77, -3.088, 13.01], [-6.793, -5.347, 14.103], [-2.867, -3.143, 13.877], [-6.834, -9.89, 13.819], [-10.602, -7.703, 13.884], [-6.696, -0.777, 13.827], [-5.448, -3.076, 14.842], [-1.64, -0.959, 14.548], [-9.34, -9.924, 14.601], [-5.571, -7.643, 14.786], [-9.371, -5.366, 14.812], [-4.305, -5.377, 15.903], [-8.068, -3.058, 15.724], [-4.174, -0.702, 15.545], [-4.332, -10.068, 15.424], [-8.122, -7.693, 15.78], [-6.812, -0.663, 16.448], [-6.791, -9.98, 16.637], [-10.773, -7.842, 16.465], [-6.959, -5.387, 16.768], [-2.984, -2.978, 16.473], [-5.671, -3.059, 17.505], [-1.687, -0.778, 17.412], [-9.422, -9.987, 17.36], [-5.538, -7.721, 17.511], [-9.522, -5.463, 17.434], [-4.687, -5.386, 18.56], [-8.266, -3.203, 18.456], [-4.388, -0.645, 18.212], [-4.233, -10.008, 18.217], [-7.929, -8.129, 18.545], [-10.599, -7.708, 19.235], [-7.221, -5.648, 19.493], [-3.264, -2.885, 19.145], [-6.928, -0.902, 19.214], [-6.695, -10.329, 19.46], [-5.859, -3.232, 20.275], [-1.591, -1.193, 20.502], [-9.421, -10.204, 20.09], [-5.456, -7.882, 20.188], [-9.969, -5.106, 19.921]]}, "structure_relaxed_in_r2scan": {"lattice_angstrom": [[-7.693, 0.0, 0.0], [-3.846, -11.539, 0.0], [0.972, 1.783, 35.054]], "species": ["Ga", "Ga", "Ga", "Ga", "Ga", "Pd", "Pd", "Pd", "Pd", "Pd", "Sc", "Sc", "Sc", "Sc", "Sc", "Si", "Pd", "Pd", "Pd", "Pd", "Si", "Si", "Si", "Si", "Sc", "Pd", "Si", "Pd", "Si", "Si", "Si", "Si", "Si", "Si", "Si", "Si", "Si", "Si", "Si", "Si", "Si", "Si", "Si", "Si", "Si", "Si", "Si", "Si", "Si", "Si", "Si", "Si", "Si", "Si", "Si", "Si", "Si", "Si", "Si", "Si", "Si", "Si", "Si", "Si", "Si", "Si", "Si", "Si", "Si", "Si", "Si", "Si", "Si", "Si", "Si", "Si", "Si", "Si", "Si", "Si", "Si", "Si", "Si", "Si", "Si", "Si", "Si", "Si", "Si", "Si", "Si", "Si", "Si", "Si", "Si", "Si", "Si", "Si", "Si", "Si", "Si", "Si", "Si", "Si", "Si", "Si", "Pd", "Si", "Si", "Si", "Si", "Si", "Si", "Si", "Pd", "Si", "Si", "Si", "Si", "Si", "Pd", "Pd", "Pd", "Pd", "Sc", "Sc", "Sc", "Sc", "Sc", "Pd", "Pd", "Pd", "Pd", "Pd", "Ga", "Ga", "Ga", "Ga", "Ga", "Pd", "Pd", "Pd", "Pd", "Pd", "Sc", "Sc", "Sc", "Sc", "Sc", "Pd", "Pd", "Pd", "Pd", "Pd", "Ga", "Ga", "Ga", "Ga", "Ga", "Pd", "Pd", "Pd", "Pd", "Pd", "Sc", "Sc", "Sc", "Sc", "Sc", "Pd", "Pd", "Pd", "Pd", "Pd"], "cartesian_positions_angstrom": [[-1.327, -0.474, -14.086], [-9.183, -5.203, -13.864], [-5.24, -2.693, -13.978], [-8.881, -9.867, -13.888], [-5.62, -7.201, -13.913], [-3.825, -10.11, -13.097], [-7.665, -2.58, -13.072], [-4.186, -5.029, -13.056], [-3.447, -1.015, -12.697], [-7.908, -7.413, -12.659], [-3.054, -7.652, -12.668], [-6.452, -9.822, -12.092], [-6.694, -4.947, -11.952], [-6.046, -0.523, -12.104], [-2.198, -3.315, -11.553], [-9.238, -5.984, -11.174], [-9.251, -9.561, -11.32], [-5.423, -7.238, -11.272], [-1.017, -0.589, -11.265], [-4.906, -2.932, -11.187], [-3.968, -9.879, -10.646], [-3.998, -5.325, -10.539], [-7.41, -2.478, -10.391], [-3.542, -1.132, -10.225], [-7.718, -7.691, -9.561], [-7.998, -4.718, -9.584], [-7.693, -10.432, -9.686], [-3.005, -7.698, -9.886], [-5.844, -5.704, -8.987], [-1.662, -1.816, -8.938], [-5.623, -1.977, -8.928], [-5.605, -9.608, -8.934], [-2.315, -5.655, -8.758], [-9.758, -9.686, -8.809], [-5.736, -7.636, -7.549], [-1.877, -3.708, -7.49], [-5.677, -3.862, -7.51], [-5.804, -0.085, -7.496], [-5.695, -11.494, -7.485], [-9.72, -7.689, -7.44], [-7.687, -7.686, -6.158], [-7.629, -3.837, -6.142], [-3.902, -7.699, -6.079], [-3.801, -3.834, -6.108], [-3.83, -0.005, -6.16], [0.017, -0.011, -6.087], [-7.693, -5.77, -4.76], [-7.693, -1.923, -4.76], [-3.846, -5.77, -4.76], [-3.846, -1.923, -4.76], [-7.693, -9.616, -4.76], [-3.846, -9.616, -4.76], [-5.77, -9.616, -3.4], [-5.77, -5.77, -3.4], [-9.616, -9.616, -3.4], [-1.923, -5.77, -3.4], [-1.923, -1.923, -3.4], [-5.77, -1.923, -3.4], [-5.77, -7.693, -2.04], [-5.77, -3.846, -2.04], [-9.616, -7.693, -2.04], [-1.923, -3.846, -2.04], [-1.923, 0.0, -2.04], [-5.77, 0.0, -2.04], [0.0, 0.0, -0.68], [-3.846, -7.693, -0.68], [-3.846, 0.0, -0.68], [-7.693, -7.693, -0.68], [-7.693, -3.846, -0.68], [-3.846, -3.846, -0.68], [-3.846, -9.616, 0.68], [-3.846, -5.77, 0.68], [-7.693, -9.616, 0.68], [-7.693, -5.77, 0.68], [-7.693, -1.923, 0.68], [-3.846, -1.923, 0.68], [-5.77, -1.923, 2.04], [-9.616, -9.616, 2.04], [-1.923, -1.923, 2.04], [-5.77, -9.616, 2.04], [-5.77, -5.77, 2.04], [-1.923, -5.77, 2.04], [-5.77, 0.0, 3.4], [-9.616, -7.693, 3.4], [-1.923, 0.0, 3.4], [-5.77, -7.693, 3.4], [-5.77, -3.846, 3.4], [-1.923, -3.846, 3.4], [-3.846, -3.846, 4.76], [-3.846, 0.0, 4.76], [-7.693, -3.846, 4.76], [0.0, 0.0, 4.76], [-3.846, -7.693, 4.76], [-7.693, -7.693, 4.76], [-3.855, -1.92, 6.144], [-7.773, -9.628, 6.08], [-7.772, -1.91, 6.089], [-3.895, -9.62, 6.177], [-3.772, -5.753, 6.18], [-7.61, -5.778, 6.06], [-9.359, -5.639, 7.554], [-5.855, -1.899, 7.39], [-5.917, -9.575, 7.472], [-5.817, -5.694, 7.555], [-9.624, -9.663, 7.545], [-1.941, -1.851, 7.572], [-3.686, -6.234, 8.733], [-9.349, -7.708, 8.852], [-5.801, -3.719, 8.842], [-9.148, -3.718, 8.969], [-6.144, -11.441, 8.914], [-5.96, -0.097, 8.87], [-5.985, -7.681, 8.922], [-3.885, -8.558, 9.666], [-3.63, -3.416, 9.824], [-4.388, -5.439, 10.853], [-4.259, -10.818, 10.165], [-4.217, -0.81, 10.278], [-7.734, -7.776, 10.605], [-7.402, -3.414, 10.48], [-6.672, -5.581, 11.586], [-6.974, -10.16, 11.123], [-10.353, -7.369, 11.289], [-6.718, -0.99, 11.115], [-1.858, -1.546, 11.439], [-9.406, -4.924, 11.826], [-5.09, -3.045, 12.038], [-5.319, -8.076, 12.026], [-9.574, -9.953, 11.905], [-4.608, -10.773, 12.59], [-8.053, -7.604, 13.048], [-4.208, -5.573, 13.206], [-4.178, -0.585, 12.855], [-7.721, -3.07, 12.948], [-6.829, -5.37, 14.107], [-2.869, -3.177, 13.868], [-6.826, -9.934, 13.854], [-10.59, -7.741, 13.856], [-6.691, -0.783, 13.832], [-5.431, -3.042, 14.792], [-1.673, -0.969, 14.483], [-9.326, -9.968, 14.611], [-5.575, -7.675, 14.763], [-9.409, -5.456, 14.808], [-4.331, -5.374, 15.874], [-8.068, -3.067, 15.675], [-4.176, -0.687, 15.578], [-4.323, -10.106, 15.421], [-8.113, -7.716, 15.814], [-6.802, -0.694, 16.494], [-6.771, -9.997, 16.683], [-10.803, -7.846, 16.418], [-6.954, -5.38, 16.761], [-3.02, -2.969, 16.496], [-5.639, -3.02, 17.496], [-1.675, -0.772, 17.348], [-9.413, -9.946, 17.385], [-5.509, -7.674, 17.524], [-9.509, -5.438, 17.423], [-4.6, -5.282, 18.55], [-8.248, -3.144, 18.392], [-4.393, -0.627, 18.262], [-4.226, -9.95, 18.208], [-7.843, -8.136, 18.601], [-10.538, -7.663, 19.193], [-7.156, -5.626, 19.485], [-3.21, -2.846, 19.196], [-6.968, -0.832, 19.236], [-6.646, -10.36, 19.486], [-5.82, -3.123, 20.288], [-1.6, -1.186, 20.678], [-9.407, -10.157, 20.113], [-5.377, -7.826, 20.227], [-9.859, -5.067, 19.932]]}}, {"contact_face": "(100)", "contact_strains_percent": [-4.0, -4.0], "area_angstrom2": 74.0, "formula": "Ga16Pd40Sc19Si88", "electron_barrier_eV": 0.17, "hole_barrier_eV": 0.95, "interface_energy_J_per_m2": 0.49, "rough_electron_barriers_at_the_semiconductors_upper_and_lower_faces_from_the_field_in_its_middle_eV": [0.3, 0.04], "depth_of_the_deepest_atom_whose_bonding_differs_from_the_bulks_angstrom": 4.1, "k_mesh": [4, 4, 1], "largest_force_eV_per_angstrom": 0.085, "relaxation_settled": true, "thickest_mixed_layer_angstrom": 2.7, "contact_atoms": 75, "contact_atoms_over_3.6_angstrom_from_the_semiconductors": 44, "structure_from_the_learned_potential": {"lattice_angstrom": [[3.846, 7.693, 0.0], [-7.693, 3.846, 0.0], [1.547, -2.307, 39.177]], "species": ["Ga", "Ga", "Ga", "Ga", "Sc", "Sc", "Sc", "Sc", "Pd", "Pd", "Pd", "Pd", "Si", "Si", "Pd", "Pd", "Pd", "Pd", "Si", "Si", "Si", "Si", "Si", "Si", "Sc", "Sc", "Si", "Si", "Si", "Si", "Si", "Si", "Si", "Si", "Si", "Si", "Si", "Si", "Si", "Si", "Si", "Si", "Si", "Si", "Si", "Si", "Si", "Si", "Si", "Si", "Si", "Si", "Si", "Si", "Si", "Si", "Si", "Si", "Si", "Si", "Si", "Si", "Si", "Si", "Si", "Si", "Si", "Si", "Si", "Si", "Si", "Si", "Si", "Si", "Si", "Si", "Si", "Si", "Si", "Si", "Si", "Si", "Si", "Si", "Si", "Si", "Si", "Si", "Si", "Si", "Si", "Si", "Si", "Si", "Si", "Si", "Si", "Si", "Si", "Si", "Si", "Sc", "Si", "Si", "Si", "Si", "Pd", "Pd", "Pd", "Pd", "Si", "Pd", "Pd", "Pd", "Pd", "Sc", "Sc", "Sc", "Sc", "Ga", "Ga", "Ga", "Ga", "Pd", "Pd", "Pd", "Pd", "Pd", "Pd", "Pd", "Pd", "Sc", "Sc", "Sc", "Sc", "Ga", "Ga", "Ga", "Ga", "Pd", "Pd", "Pd", "Pd", "Pd", "Pd", "Pd", "Pd", "Sc", "Sc", "Sc", "Sc", "Ga", "Ga", "Ga", "Ga", "Pd", "Pd", "Pd", "Pd", "Pd", "Pd", "Pd", "Pd"], "cartesian_positions_angstrom": [[-3.404, 6.568, -14.653], [0.368, 4.673, -14.375], [2.341, 8.464, -14.167], [-1.54, 10.365, -14.119], [-2.541, 3.872, -14.008], [-6.02, 5.732, -14.026], [-0.739, 7.42, -13.998], [-4.299, 9.159, -13.742], [0.477, 9.303, -12.607], [-7.315, 3.827, -12.606], [-0.477, 2.621, -12.423], [1.543, 6.778, -12.214], [-2.988, 6.956, -12.223], [1.278, 4.421, -12.062], [-4.662, 3.838, -11.907], [-1.001, 5.331, -12.039], [-2.281, 9.144, -11.482], [-5.551, 6.285, -11.194], [-2.382, 3.268, -11.103], [-4.171, 10.344, -10.585], [-3.374, 5.323, -10.526], [0.049, 1.168, -10.357], [0.001, 8.879, -10.277], [0.062, 6.492, -10.18], [-0.081, 3.793, -9.61], [-3.892, 7.772, -9.477], [-1.876, 9.625, -9.011], [-1.93, 1.847, -8.965], [1.927, 5.889, -8.844], [-5.767, 5.719, -8.846], [-1.86, 5.84, -8.764], [-5.727, 3.794, -7.547], [1.874, 3.852, -7.472], [-1.944, 3.8, -7.498], [-1.925, 7.781, -7.459], [1.958, 7.73, -7.415], [0.013, 7.702, -6.105], [-3.855, 3.835, -6.128], [-3.862, 7.702, -6.119], [-7.634, 3.842, -6.127], [-0.039, 3.848, -6.109], [0.0, 9.616, -4.76], [-3.846, 5.77, -4.76], [-3.846, 9.616, -4.76], [0.0, 1.923, -4.76], [0.0, 5.77, -4.76], [1.923, 5.77, -3.4], [-1.923, 1.923, -3.4], [-1.923, 5.77, -3.4], [-1.923, 9.616, -3.4], [-5.77, 5.77, -3.4], [1.923, 7.693, -2.04], [-1.923, 3.846, -2.04], [-1.923, 7.693, -2.04], [-5.77, 3.846, -2.04], [-5.77, 7.693, -2.04], [-3.846, 7.693, -0.68], [-7.693, 3.846, -0.68], [0.0, 3.846, -0.68], [0.0, 7.693, -0.68], [-3.846, 3.846, -0.68], [-3.846, 9.616, 0.68], [0.0, 1.923, 0.68], [0.0, 5.77, 0.68], [0.0, 9.616, 0.68], [-3.846, 5.77, 0.68], [-1.923, 5.77, 2.04], [-1.923, 9.616, 2.04], [-5.77, 5.77, 2.04], [1.923, 5.77, 2.04], [-1.923, 1.923, 2.04], [-1.923, 7.693, 3.4], [-5.77, 3.846, 3.4], [-5.77, 7.693, 3.4], [1.923, 7.693, 3.4], [-1.923, 3.846, 3.4], [0.0, 3.846, 4.76], [0.0, 7.693, 4.76], [-3.846, 3.846, 4.76], [-3.846, 7.693, 4.76], [-3.846, 11.539, 4.76], [0.004, 5.764, 6.122], [-0.008, 9.618, 6.114], [-3.855, 5.776, 6.116], [-3.841, 9.611, 6.134], [-0.007, 1.924, 6.124], [-1.935, 5.779, 7.45], [-1.936, 1.871, 7.463], [-1.913, 9.625, 7.499], [1.926, 5.759, 7.502], [-5.775, 5.804, 7.496], [-1.948, 3.824, 8.744], [-1.86, 7.682, 8.827], [-5.772, 3.89, 8.854], [1.904, 7.658, 8.872], [1.916, 3.862, 8.916], [-3.809, 3.816, 10.17], [-3.709, 7.758, 10.244], [-0.167, 3.882, 10.248], [-0.004, 7.491, 10.28], [3.828, 7.693, 10.267], [-5.739, 5.937, 11.014], [-0.154, 9.516, 11.462], [-2.717, 5.687, 11.505], [-0.823, 1.913, 11.54], [-3.619, 9.702, 11.772], [-0.344, 5.642, 11.772], [1.917, 7.271, 12.127], [-4.267, 4.237, 12.602], [-3.83, 7.431, 12.72], [1.79, 4.965, 12.881], [-7.059, 4.277, 12.916], [-1.726, 9.41, 13.294], [0.081, 3.265, 13.306], [-2.534, 2.163, 13.275], [-2.042, 4.655, 14.383], [0.158, 7.826, 14.506], [-5.521, 6.183, 14.667], [-4.038, 9.963, 14.743], [-0.777, 1.32, 14.955], [-4.755, 3.392, 14.97], [-2.845, 7.338, 15.056], [0.996, 5.113, 15.192], [-0.032, 3.269, 16.485], [-3.727, 5.233, 16.583], [1.915, 7.185, 16.613], [-1.712, 9.111, 16.379], [-4.784, 8.046, 16.733], [-0.946, 6.187, 16.471], [-6.664, 4.272, 16.577], [-2.768, 2.371, 16.263], [-4.676, 3.256, 18.184], [-0.973, 1.442, 18.235], [-2.757, 7.187, 18.247], [0.933, 5.212, 18.27], [-3.765, 10.042, 18.159], [0.048, 8.152, 18.229], [-5.762, 6.166, 18.245], [-1.871, 4.248, 18.261], [-6.684, 4.226, 19.844], [-2.858, 2.338, 20.031], [-4.735, 8.151, 19.86], [-0.903, 6.223, 19.968], [-3.817, 5.227, 19.873], [0.03, 3.288, 20.011], [-1.874, 9.125, 19.948], [1.998, 7.146, 19.878], [0.055, 8.1, 21.639], [-3.8, 10.056, 21.702], [-1.913, 4.315, 21.593], [-5.699, 6.165, 21.565], [-2.856, 7.237, 21.596], [1.063, 5.257, 21.641], [-4.81, 3.304, 21.708], [-0.89, 1.297, 21.646], [-1.874, 9.065, 23.524], [1.949, 7.125, 23.526], [-3.803, 5.377, 23.249], [0.081, 3.279, 23.138], [-2.828, 2.266, 23.249], [-6.67, 4.21, 23.513], [-0.939, 6.288, 23.29], [-4.75, 8.137, 23.418]]}, "structure_relaxed_in_r2scan": {"lattice_angstrom": [[3.846, 7.693, 0.0], [-7.693, 3.846, 0.0], [1.525, -2.297, 39.162]], "species": ["Ga", "Ga", "Ga", "Ga", "Sc", "Sc", "Sc", "Sc", "Pd", "Pd", "Pd", "Pd", "Si", "Si", "Pd", "Pd", "Pd", "Pd", "Si", "Si", "Si", "Si", "Si", "Si", "Sc", "Sc", "Si", "Si", "Si", "Si", "Si", "Si", "Si", "Si", "Si", "Si", "Si", "Si", "Si", "Si", "Si", "Si", "Si", "Si", "Si", "Si", "Si", "Si", "Si", "Si", "Si", "Si", "Si", "Si", "Si", "Si", "Si", "Si", "Si", "Si", "Si", "Si", "Si", "Si", "Si", "Si", "Si", "Si", "Si", "Si", "Si", "Si", "Si", "Si", "Si", "Si", "Si", "Si", "Si", "Si", "Si", "Si", "Si", "Si", "Si", "Si", "Si", "Si", "Si", "Si", "Si", "Si", "Si", "Si", "Si", "Si", "Si", "Si", "Si", "Si", "Si", "Sc", "Si", "Si", "Si", "Si", "Pd", "Pd", "Pd", "Pd", "Si", "Pd", "Pd", "Pd", "Pd", "Sc", "Sc", "Sc", "Sc", "Ga", "Ga", "Ga", "Ga", "Pd", "Pd", "Pd", "Pd", "Pd", "Pd", "Pd", "Pd", "Sc", "Sc", "Sc", "Sc", "Ga", "Ga", "Ga", "Ga", "Pd", "Pd", "Pd", "Pd", "Pd", "Pd", "Pd", "Pd", "Sc", "Sc", "Sc", "Sc", "Ga", "Ga", "Ga", "Ga", "Pd", "Pd", "Pd", "Pd", "Pd", "Pd", "Pd", "Pd"], "cartesian_positions_angstrom": [[-3.38, 6.567, -14.628], [0.43, 4.631, -14.409], [2.346, 8.434, -14.203], [-1.515, 10.377, -14.134], [-2.499, 3.846, -14.021], [-5.99, 5.737, -14.016], [-0.71, 7.401, -13.973], [-4.292, 9.156, -13.752], [0.511, 9.299, -12.631], [-7.296, 3.808, -12.624], [-0.469, 2.6, -12.45], [1.571, 6.771, -12.198], [-3.004, 6.946, -12.188], [1.3, 4.393, -12.108], [-4.648, 3.81, -11.889], [-0.958, 5.327, -12.058], [-2.289, 9.121, -11.426], [-5.602, 6.249, -11.168], [-2.36, 3.306, -11.131], [-4.171, 10.347, -10.563], [-3.45, 5.313, -10.515], [0.025, 1.14, -10.361], [-0.024, 8.843, -10.289], [0.01, 6.483, -10.166], [-0.084, 3.761, -9.647], [-3.903, 7.772, -9.473], [-1.885, 9.633, -9.006], [-1.961, 1.864, -9.004], [1.89, 5.87, -8.859], [-5.768, 5.734, -8.831], [-1.894, 5.826, -8.785], [-5.746, 3.8, -7.55], [1.884, 3.852, -7.432], [-1.96, 3.803, -7.488], [-1.91, 7.782, -7.465], [1.945, 7.731, -7.443], [0.016, 7.698, -6.109], [-3.867, 3.838, -6.13], [-3.848, 7.704, -6.11], [-7.653, 3.842, -6.132], [-0.05, 3.851, -6.106], [0.0, 9.616, -4.76], [-3.846, 5.77, -4.76], [-3.846, 9.616, -4.76], [0.0, 1.923, -4.76], [0.0, 5.77, -4.76], [1.923, 5.77, -3.4], [-1.923, 1.923, -3.4], [-1.923, 5.77, -3.4], [-1.923, 9.616, -3.4], [-5.77, 5.77, -3.4], [1.923, 7.693, -2.04], [-1.923, 3.846, -2.04], [-1.923, 7.693, -2.04], [-5.77, 3.846, -2.04], [-5.77, 7.693, -2.04], [-3.846, 7.693, -0.68], [-7.693, 3.846, -0.68], [0.0, 3.846, -0.68], [0.0, 7.693, -0.68], [-3.846, 3.846, -0.68], [-3.846, 9.616, 0.68], [0.0, 1.923, 0.68], [0.0, 5.77, 0.68], [0.0, 9.616, 0.68], [-3.846, 5.77, 0.68], [-1.923, 5.77, 2.04], [-1.923, 9.616, 2.04], [-5.77, 5.77, 2.04], [1.923, 5.77, 2.04], [-1.923, 1.923, 2.04], [-1.923, 7.693, 3.4], [-5.77, 3.846, 3.4], [-5.77, 7.693, 3.4], [1.923, 7.693, 3.4], [-1.923, 3.846, 3.4], [0.0, 3.846, 4.76], [0.0, 7.693, 4.76], [-3.846, 3.846, 4.76], [-3.846, 7.693, 4.76], [-3.846, 11.539, 4.76], [-0.006, 5.76, 6.126], [-0.005, 9.622, 6.118], [-3.858, 5.777, 6.118], [-3.838, 9.609, 6.136], [-0.004, 1.93, 6.13], [-1.943, 5.782, 7.464], [-1.933, 1.896, 7.471], [-1.91, 9.625, 7.504], [1.923, 5.767, 7.494], [-5.773, 5.816, 7.504], [-1.951, 3.837, 8.785], [-1.849, 7.687, 8.838], [-5.775, 3.892, 8.85], [1.896, 7.67, 8.848], [1.928, 3.884, 8.926], [-3.833, 3.823, 10.212], [-3.692, 7.715, 10.268], [-0.149, 3.858, 10.273], [0.022, 7.477, 10.265], [3.809, 7.673, 10.25], [-5.725, 5.948, 11.046], [-0.165, 9.482, 11.441], [-2.802, 5.685, 11.528], [-0.816, 1.888, 11.526], [-3.587, 9.755, 11.787], [-0.391, 5.634, 11.772], [1.893, 7.231, 12.151], [-4.325, 4.21, 12.639], [-3.78, 7.549, 12.733], [1.762, 4.944, 12.861], [-7.096, 4.302, 12.928], [-1.681, 9.447, 13.293], [0.064, 3.256, 13.292], [-2.542, 2.159, 13.242], [-2.049, 4.644, 14.385], [0.168, 7.796, 14.464], [-5.476, 6.201, 14.592], [-4.064, 9.939, 14.74], [-0.785, 1.344, 14.962], [-4.746, 3.386, 15.018], [-2.794, 7.327, 15.066], [0.988, 5.107, 15.177], [-0.021, 3.273, 16.506], [-3.725, 5.236, 16.581], [1.904, 7.201, 16.61], [-1.716, 9.116, 16.402], [-4.753, 8.024, 16.73], [-0.941, 6.182, 16.486], [-6.668, 4.284, 16.567], [-2.763, 2.367, 16.275], [-4.676, 3.273, 18.186], [-0.961, 1.42, 18.225], [-2.77, 7.173, 18.258], [0.964, 5.218, 18.237], [-3.768, 10.037, 18.148], [0.047, 8.146, 18.223], [-5.74, 6.158, 18.242], [-1.868, 4.246, 18.217], [-6.684, 4.22, 19.838], [-2.837, 2.342, 20.021], [-4.748, 8.16, 19.88], [-0.892, 6.209, 19.962], [-3.775, 5.216, 19.901], [0.027, 3.298, 19.957], [-1.858, 9.129, 19.942], [1.986, 7.149, 19.871], [0.064, 8.099, 21.624], [-3.804, 10.051, 21.684], [-1.858, 4.291, 21.587], [-5.719, 6.17, 21.527], [-2.832, 7.231, 21.59], [1.053, 5.252, 21.65], [-4.796, 3.292, 21.686], [-0.889, 1.303, 21.633], [-1.867, 9.062, 23.496], [1.921, 7.116, 23.522], [-3.786, 5.329, 23.145], [0.091, 3.256, 23.154], [-2.827, 2.296, 23.216], [-6.664, 4.193, 23.452], [-0.943, 6.279, 23.275], [-4.757, 8.119, 23.337]]}}], "notes_on_the_results": {"notes": ["at electron barriers under 0.11 eV the Fermi level is inside r²SCAN's own conduction band, whose electrons may hold the barrier up", "in all of its cells the two crystals have mixed, so the interface isn't abrupt: the barrier there is that of the mixed layer found, and not of the contact's own crystal and face, and the interface energy includes the heat of that reaction, as far as this thin cell and short search let it go", "the search could add or remove atoms at the chemical potentials given, as if from a reservoir, and the interface energy includes what that gained; had the two crystals been their only source, with pure elements left over, the same cells would give 0.92 J/m², or less if those elements reacted in turn"]}, "run_times": ["structure search with the learned potential PET-MAD, 5 runs (163 to 241 atoms): 662 to 1,099 s each on 16 vCPUs (AMD EPYC).", "r²SCAN relaxation in our DFT code, 4 runs (163 to 241 atoms): 173 to 783 s each on 16 vCPUs (AMD EPYC).", "r²SCAN single point in our DFT code (241 atoms): 372 s on 60 vCPUs (AMD EPYC).", "r²SCAN single point in our DFT code, 3 runs (163 to 212 atoms): 114 to 330 s each on 16 vCPUs (AMD EPYC)."]}